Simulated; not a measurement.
{"film": "amorphous In–Ga–Zn oxide (In:Ga:Zn = 3:1:2)", "defect": "one added F", "series": "Added F atoms in amorphous In–Ga–Zn oxide (In:Ga:Zn = 3:1:2), from site to site", "method": "Plane-wave PAW DFT in our DFT code, at the one k-point (¼, ¼, ¼) and at the film's own fixed lattice. r²SCAN found the structures, with the middle of a smooth cutoff at 330 eV in the searches and then at 540 eV. HSE06, DD-PBE0 and HISS are single points at those structures, at 510 eV. DD-PBE0 has 1/ε∞ = 0.26 of exact exchange, by the film's calculated ε∞, and HISS is a double range-separated hybrid. An even number of electrons was relaxed without spin, and then tested for a lower magnetic state in r²SCAN, but not in the hybrids. \"HSE06, relaxed\" is no single point, but has each structure converged again in HSE06. At each charge DFT relaxed starting structures about the site. Where a first round of those gave a form of the wanted sort, with an even number of electrons, a learned potential proposed more. The lowest form of that sort was taken, which needn't be the lowest in the cell. Where hops were searched, it then settled, step by step, into any lower minimum that it reaches with its charge kept, either over less than 0.2 eV or, if that minimum is no hop away, by a way no higher than its lowest hop. The film wasn't annealed about it. Only the ion F⁻ was searched, between the film's atoms or in the place of an O that it pushes out. The first starts lay within about 3.5 Å of the chosen O, and were followed wherever they relaxed to. A formation energy has the Fermi level at the same method's conduction edge, counts F from ½F₂ at rest, and has Kumagai and Oba's correction for a charge's images. The edges are from a 2×2×2 mesh through Γ. Electrons that spread over more than a quarter of the atoms are the band's, and give no value. Atoms' charges and spins, lengths and harmonic wavenumbers are r²SCAN's, the last with all but the defect's own atoms held. A free energy adds the ideal gases, those atoms' modes and an O₂'s spin states, less the chosen O's three modes for each O of the film that those atoms include or replace, and no other change in the film's vibrations or edges. To see whether the glass itself had relaxed, each of r²SCAN's forms was undone and relaxed, which can miss a gain. A form one hop away wasn't, and may include one. It's the end of a hop that was recorded, and others may end lower. In, Ga and Zn count as bonded to O, F or N within 2.65, 2.35 and 2.5 Å, and to Cl within 0.35 more. Two anions are bonded within 2.1 Å, or 2.3 with Cl. A metal's count of O leaves out an added O₂. Its bond to O is broken or made if it passes that length by 0.15 Å on both sides. Coordinates are in Å from the middle of the defect's anions, or from the O that has most of a lone hole, as are a form's distances to the chosen site and to other forms. The film's change leaves out any atom that is added or taken out, with its bonds.", "film's_making": "The film is modelled by 7 cubic, periodic and stoichiometric cells of 168 atoms, with no surface and no hydrogen of their own. A learned potential cooled each from a melt, at 10 K/ps from 1,900 to 700 K, at no pressure. 1 more of this film's cells was dropped for beginning to crystallise. r²SCAN relaxed the cells to zero pressure, though a cube keeps a shear stress of about 1 GPa, and aged them: it put a vacancy (neutral, and +2) or a proton at each O, or a hydride beside each metal atom, relaxed, undid that and relaxed again, and kept any form that was over 0.04 eV lower with no O–O or metal–metal bond. A wider search can still find lower ones. A sputtered or ALD film isn't made so, and its structure may differ.", "known_errors": "At 30 sites of ten such defects in three compositions, r²SCAN's search was repeated with up to twice the starts and other random shakes. Of their 55 forms, 51 kept their energy within 0.05 eV. The other four differed by 0.3 to 0.5 eV (20 to 35% of r²SCAN's mean gap), two each way, so a search can miss a lower form. In cells four times as large, relaxed again in r²SCAN at the lower cutoff and with no new search, 55 formation energies moved by 0.13 eV, and 39 levels by 0.12 (root mean squares; both about 9% of that gap). Those of charged added O, of two holes and of two trapped electrons moved by up to 0.5. At the same structures, 16 r²SCAN levels differed in VASP by 0.04 eV, and 47 formation energies by 0.08 (root mean squares; 3 and 6% of that gap).", "lab_check": "No energy or level of this defect in an amorphous film was compared with a measurement, so those and their trends with composition are unchecked. In crystals, the enthalpies of making ZnF₂ and GaF₃ from their metals' oxides and F₂, with O₂ given off, were compared with measured ones, at 298 K and with r²SCAN's harmonic modes. HSE06's were 2.5% off (0.05 eV for each F; a root mean square), within our bar of 0.2 eV, r²SCAN's and DD-PBE0's 3%, and HISS's 6%. HSE06's gap of amorphous InGaZnO₄ is 21% under measured ones, and DD-PBE0's and HISS's are 8 to 9% over.", "cell": {"atoms": "In36 Ga12 Zn24 O96", "side_Å": 13.04, "film's_density_g/cm³": 6.19}, "site": "cell 3, site 82, an O that was chosen at random, apart from its cell's others", "cell's_gap_eV": {"r²SCAN": 1.14, "HSE06": 2.22, "DD-PBE0": 3.0, "HISS": 3.11, "HSE06, relaxed": 2.29}, "calculated_static_permittivity_in_the_correction": 13.9, "charges": [{"charge": "−1", "starting_structures": "45", "it_is": "a fluoride ion", "its_anions": [{"atom": "F", "its_metals_(and_how_many_O_each_has)": "In at 2.09 Å (4 O), In at 2.30 Å (5 O), In at 2.56 Å (6 O)", "Bader_charge_e": -0.8}], "from_the_chosen_site_Å": 4.41, "film's_change": {"furthest_move": "O by 0.79 Å", "move_over_0.5_Å": "2 O and 1 Zn", "bonds_broken": "1 In–O and 1 Zn–O", "bonds_made": "1 Zn–O"}, "atoms_within_3.5_Å_xyz": "F 0.00 0.00 0.00; In -0.16 -0.84 -1.91; In 1.47 1.60 0.74; O 1.06 0.18 2.27; In -0.37 -1.29 2.19; O 1.91 -0.26 -1.73; O -2.08 0.01 1.54; O -0.33 2.62 0.22; Ga -1.71 1.81 1.26; O 1.42 -2.34 0.64; O -2.22 -0.44 -1.71; Ga 2.57 -1.33 -0.39; O -1.57 -2.67 1.02; In -3.07 -1.30 0.04; O -0.61 -2.84 -1.73; O 3.36 0.13 0.52", "its_own_atoms'_wavenumbers_cm⁻¹": [437, 263, 193], "formation_energy_eV": {"r²SCAN": -2.8, "HSE06": -2.69, "DD-PBE0": -3.06, "HISS": -3.38, "HSE06, relaxed": -2.73}, "of_which_the_images'_correction_in_r²SCAN_eV": 0.08, "to_add_for_a_free_energy_eV": {"against": "1 bar of F₂", "100 °C": 0.33}}], "note_on_the_runs": "A run of rough relaxations has up to four, with the time of all and the steps of the longest.", "run_times": ["rough r²SCAN relaxations of a search, in our DFT code, 13 runs (168 to 169 atoms): 74 to 2,054 s each on 4 vCPUs (AMD EPYC, Intel Xeon).", "relaxations with a learned potential, and not DFT (169 atoms): 7 s on one shared H100.", "r²SCAN relaxation and single point, in our DFT code, 2 runs (168 to 169 atoms): 272 to 319 s each on 8 vCPUs (AMD EPYC, Intel Xeon).", "single points in HSE06, DD-PBE0, HISS, with the search for lower states, in our DFT code (169 atoms): 44 s on one H100.", "HSE06 relaxation and single point, in our DFT code (169 atoms): 24 s on one H100.", "r²SCAN force constants by finite differences, in our DFT code, 2 runs (168 to 169 atoms): 281 to 315 s each on 8 vCPUs (AMD EPYC, Intel Xeon).", "the molecule F₂ in each method, with its modes, in our DFT code (2 atoms): 148 s on 8 vCPUs (AMD EPYC).", "rough r²SCAN relaxations of a search, in our DFT code (168 atoms): 52 s on 8 vCPUs (AMD EPYC).", "single points in HSE06, DD-PBE0, HISS, with the search for lower states, in our DFT code (168 atoms): 52 s on one H200.", "HSE06 relaxation and single point, in our DFT code (168 atoms): 31 s on one H200.", "single points in r²SCAN, HSE06, DD-PBE0, HISS, with the search for lower states, in our DFT code (168 atoms): 130 s on one H200.", "single points in HSE06, with the search for lower states, in our DFT code (168 atoms): 42 s on one H200."]}